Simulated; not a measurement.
{"formula": "C6H4Ag2N2O5", "space_group": "P2_1/c", "property": "effective masses", "method": {"name": "r²SCAN+rVV10 without spin–orbit coupling or phonons, as the bare bands' conductivity masses, averaged over each edge's carriers at 300 K", "program": "The DFT code and BoltzTraP2 26.3.1"}, "notes": ["A carrier's mass is the harmonic mean over directions.", "The distance to the next band is the least at one k-point, among the states within 0.1 eV of the edge.", "Values are capped at 50 mₑ. A heavier mass is only rough, and the interpolation's noise can make it far too light.", "Coordinates of k are in the reciprocal axes of the conventional cell.", "The remaining notes are on the crystal's structure and ground state.", "r²SCAN+rVV10 puts Cu's and Ag's filled d levels too high, so such a compound's gap is typically 0.6 to 1.1 eV too narrow, and can close."], "caution": "Some of these results are doubtful; see the notes after them.", "values": {"electron_mass_mₑ": 15, "electron_masses_by_direction_mₑ": {"at 2° from c": 7.3, "at 2° from the normal to the bc plane": 22, "along b": "over 50"}, "electron_density_of_states_mass_mₑ": 15, "effective_density_of_conduction_states_at_300_K_per_cm3": 1.5e+21, "conduction_bottom_at": "zone-boundary point k = (0.5, 0, 0)", "distance_to_the_next_conduction_band_eV": 0.0, "hole_mass_mₑ": 5.3, "hole_masses_by_direction_mₑ": {"along b": 2.8, "at 2° from [101]": 5.1, "at 4° from [10−1]": 49}, "hole_density_of_states_mass_mₑ": 9.1, "effective_density_of_valence_states_at_300_K_per_cm3": 6.9e+20, "valence_top_at": "zone-boundary point k = (0, 0, 0.5)", "distance_to_the_next_valence_band_eV": 0.0}, "structure": {"cell": {"a": 7.328, "b": 15.986, "c": 7.134, "beta": 113.2}, "sites": [["Ag", "4e", 0.0212, 0.1107, 0.4673], ["Ag", "4e", 0.2587, 0.604, 0.8402], ["C", "4e", 0.0412, 0.1891, 0.9873], ["C", "4e", 0.2276, 0.2194, 0.1588], ["C", "4e", 0.352, 0.0697, 0.2712], ["C", "4e", 0.3712, 0.1639, 0.285], ["C", "4e", 0.4225, 0.1697, 0.8276], ["C", "4e", 0.4347, 0.7247, 0.5473], ["O", "4e", 0.0121, 0.1112, 0.9759], ["O", "4e", 0.0681, 0.7423, 0.6337], ["O", "4e", 0.1827, 0.5153, 0.2465], ["O", "4e", 0.2732, 0.0374, 0.3819], ["O", "4e", 0.424, 0.0315, 0.1638], ["N", "4e", 0.255, 0.1981, 0.6834], ["N", "4e", 0.4616, 0.6927, 0.068], ["H", "4e", 0.1632, 0.5072, 0.372], ["H", "4e", 0.3259, 0.5241, 0.2868], ["H", "4e", 0.2993, 0.7031, 0.4263], ["H", "4e", 0.442, 0.1026, 0.8461]], "relaxed_in": "r²SCAN+rVV10", "starting_structure": "a measured one from the Crystallography Open Database"}, "ground_state": {"method": "r²SCAN+rVV10", "program": "dft", "energy_above_hull_meV_per_atom": 235, "magnetic_order": "none"}, "notes_on_the_results": {"notes": ["Electrons, whose edge lies at the zone-boundary point k = (0.5, 0, 0): 7.31 mₑ at 2° from c, 21.5 at 2° from the normal to the bc plane and 80 along b, with a harmonic mean of 15.3. Their density-of-states mass, with all bands and valleys, is 15.3 mₑ. At the edge's own wavevector, the next band lies 0.02 eV higher. Among the states within 0.1 eV of the edge, that vertical distance falls to zero.", "Two bands meet at the valence top, to within 5 meV.", "The gap of these bands, 1.65 eV, is well under HSE06's with spin–orbit coupling, 2.88, so their edges may be other states than the real ones, or have other shapes.", "The remaining notes are on the crystal's structure and ground state.", "Its volume ends 7% smaller than in the measured structure from which it began."], "on_the_method": {"known_error": "We have no test on bands as narrow as its electrons' and holes', whose masses depend strongly on the functional, and whose real carriers often hop as small polarons."}}, "run_times": {"this_property": ["r²SCAN+rVV10 single point with band energies, 7 runs (76 atoms, 16 k-points): from 9 s (bands at 1 k-point) to 2.5 min (bands at 320 k-points) on 16 vCPUs (AMD EPYC), summing to 8.8 min.", "BoltzTraP2, band interpolation and Boltzmann transport (76 atoms, 10 bands, 475 irreducible k-points): 14 s on 4 vCPUs (AMD EPYC).", "Together these used 2.4 vCPU-hours."]}}